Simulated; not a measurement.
{"formula": "SrHgO2", "space_group": "R-3m", "property": "Seebeck coefficient against doping and temperature", "of": {"carriers": "holes"}, "method": {"name": "Boltzmann equation at a constant relaxation time, on r²SCAN's bands with spin–orbit coupling", "program": "The DFT code and BoltzTraP2 26.3.1", "known_error": "In our only tests with gaps over 1 eV in r²SCAN, on three oxides and TiCoSb, whose gaps reach 2.2 eV, it fell short of all 14 measured coefficients, typically by a third."}, "notes": ["BoltzTraP2 interpolated the bands from 185 k-points that symmetry leaves distinct, and misses further points near the edges by about 1 meV.", "Each mass is that of one parabolic band with as many holes and the same conductivity or Seebeck coefficient.", "The values without an axis are for grains of all orientations side by side.", "While one sign of carrier conducts, the coefficient depends on how the relaxation time changes with energy, and not on its length. The second set of values has scattering in proportion to the density of states, which in doped crystals missed measurements by more, nearly always falling short, and sometimes had the wrong sign.", "Doping only moves the Fermi level in the static crystal's bands, which is crude at 10²¹ per cm³. Phonon drag and polarons are left out, and whether the crystal can be so doped or so heated isn't calculated.", "The remaining notes are on the crystal's structure and ground state.", "A measured crystal that otherwise matches it is reported with a distortion to a lower symmetry, which the calculated one lacks.", "The gap in r²SCAN is typically 20 to 30% too narrow, by our tests."], "caution": "Some of these results are doubtful; see the notes after them.", "structure": {"cell": {"a": 3.833, "c": 19.06}, "sites": [["Sr", "3a", 0, 0, 0], ["Hg", "3b", 0, 0, 0.5], ["O", "6c", 0, 0, 0.3969]], "relaxed_in": "r²SCAN", "starting_structure": "a calculated one from the Materials Project"}, "values": {"net_doping_per_cm3": [1e+18, 1e+19, 1e+20, 1e+21], "seebeck_coefficient_microvolt_per_K": {"300 K": [574, 378, 202, 109], "600 K": [737, 540, 349, 194], "900 K": [825, 627, 430, 248]}, "seebeck_coefficient_with_scattering_by_density_of_states_microvolt_per_K": {"300 K": [488, 292, 118, 17], "600 K": [607, 409, 218, 69], "900 K": [692, 494, 299, 127]}, "seebeck_coefficient_by_axis_microvolt_per_K": {"a": {"300 K": [560, 364, 189, 114], "600 K": [732, 535, 345, 196], "900 K": [823, 625, 429, 248]}, "c": {"300 K": [583, 387, 209, 106], "600 K": [740, 543, 351, 193], "900 K": [826, 628, 431, 248]}}, "conductivity_over_relaxation_time_1e18_per_ohm_m_s": {"300 K": [0.018, 0.17, 1.7, 14], "600 K": [0.014, 0.14, 1.4, 13], "900 K": [0.012, 0.12, 1.2, 11]}, "conductivity_over_relaxation_time_by_axis_1e18_per_ohm_m_s": {"a": {"300 K": [0.01, 0.1, 0.93, 7.3], "600 K": [0.0078, 0.078, 0.76, 6.8], "900 K": [0.0063, 0.063, 0.63, 5.9]}, "c": {"300 K": [0.032, 0.32, 3.1, 28], "600 K": [0.028, 0.28, 2.7, 25], "900 K": [0.023, 0.23, 2.3, 22]}}, "fermi_level_below_the_valence_band_top_eV": {"300 K": [-0.1, -0.04, 0.03, 0.15], "600 K": [-0.28, -0.16, -0.04, 0.11], "900 K": [-0.51, -0.33, -0.15, 0.05]}, "conductivity_mass_in_electron_masses": {"300 K": [1.6, 1.6, 1.7, 2.0], "600 K": [1.9, 1.9, 2.0, 2.2], "900 K": [2.4, 2.4, 2.4, 2.5]}, "seebeck_mass_in_electron_masses": {"300 K": [1.9, 1.9, 2.1, 4.0], "600 K": [3.3, 3.3, 3.5, 4.5], "900 K": [4.3, 4.3, 4.4, 4.8]}, "highest_power_factor_over_relaxation_time_1e10_W_per_m_K2_s": {"300 K": 17, "600 K": 48, "900 K": 68}, "doping_at_that_power_factor_per_cm3": {"300 K": 1e+21, "600 K": 1e+21, "900 K": 1e+21}, "seebeck_coefficient_at_that_power_factor_microvolt_per_K": {"300 K": 109, "600 K": 194, "900 K": 248}, "gap_of_these_bands_eV": 2.82}, "ground_state": {"method": "r²SCAN", "program": "dft", "energy_above_hull_meV_per_atom": 0, "magnetic_order": "none"}, "notes_on_the_results": {"notes": ["The bands have a gap of 2.82 eV, against a gap of 2.85 eV without spin–orbit coupling.", "Within 0.3 eV of their top, the valence bands have maxima at the zone-boundary point k = (0, 0, 1.5) (one valley) and at the zone-boundary point k = (0, 0, 1.5) (one valley, 0.14 eV lower). Here k is in the reciprocal axes of the conventional cell. Valleys with a barrier of under 15 meV between them count as one.", "The highest power factor is sought among the dopings of 10¹⁷ to 10²¹ per cm³ that give the coefficient the carriers' own sign, and leave the Fermi level within 0.5 eV of the gap. At 300, 600 and 900 K it is still rising at one of those limits."]}, "run_times": {"this_property": ["r²SCAN+SOC single point with band energies, 2 runs (4 atoms, 108 k-points): 10 s (bands at 34 k-points) and 11 s (bands at 58 k-points) on 4 vCPUs (AMD EPYC).", "r²SCAN+SOC single point with band energies (4 atoms, 108 k-points, bands at 133 k-points): 7 s on 16 vCPUs (AMD EPYC).", "BoltzTraP2, band interpolation and Boltzmann transport (4 atoms, 5 bands, 185 irreducible k-points): 6 s on 4 vCPUs (AMD EPYC).", "BoltzTraP2, band interpolation and search for valleys (4 atoms, 5 bands, 185 irreducible k-points): 4 s on 4 vCPUs (AMD EPYC).", "Together these used 3.9 vCPU-minutes."]}}